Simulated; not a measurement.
{"formula": "Ti2AlSn3", "space_group": "Amm2", "property": "Bader charges", "method": {"name": "r²SCAN, with Bader's analysis of the density", "program": "our DFT code", "known_error": "In our tests on over 100 crystals, our DFT code's and VASP's mean charges of an element differed by 0.01 e in the median, and by about 0.3 e at most, in perchlorates, where our DFT code's match a calculation with all the electrons."}, "notes": ["Sites are numbered by element in the order of the structure's list, and are given only where an element's atoms differ by 0.05 e or more.", "A Bader charge is not an oxidation state: in a salt it's usually smaller, and in an alloy it also counts how the atoms share the space.", "Our own script averages the atoms' charges, and gives any maximum of the density on a bond between two like atoms of a non-metal or metalloid to those atoms.", "Electrons between the atoms, as in an electride, count as an atom's unless the density has a maximum there.", "The values leave out spin–orbit coupling.", "The remaining notes are on the crystal's structure and ground state.", "r²SCAN puts grey tin, the reference for Sn, about 0.1 eV per atom too far below white tin, the metal (against the real difference in Mehl et al., arXiv:2010.07168). So a metal's formation energy can be about 0.1 eV too high for each Sn atom, as our fit to measured intermetallics also finds, with a wide scatter. That changes its energy above the hull only where elemental Sn is a competing phase."], "values": {"mean_charges_e": {"Ti": 1.11, "Al": 0.49, "Sn": -0.91}, "charges_of_unlike_sites_e": {"Sn1": -0.79, "Sn2": -0.77, "Sn3": -1.16}, "mean_basin_volumes_Å3": {"Ti": 12.6, "Al": 14.7, "Sn": 26.1}}, "structure": {"cell": {"a": 4.027, "b": 3.916, "c": 14.99}, "sites": [["Ti", "2a", 0, 0, 0], ["Ti", "2b", 0.5, 0, 0.2052], ["Al", "2a", 0, 0, 0.3512], ["Sn", "2a", 0, 0, 0.6743], ["Sn", "2b", 0.5, 0, 0.5321], ["Sn", "2b", 0.5, 0, 0.854]], "relaxed_in": "r²SCAN", "starting_structure": "a guess, made by putting other elements into another crystal's structure, and relaxing or resizing it with learned potentials"}, "ground_state": {"method": "r²SCAN", "program": "our DFT code", "energy_above_hull_meV_per_atom": 79, "magnetic_order": "none"}, "run_times": {"this_property": ["Our DFT code, r²SCAN single point with Bader charges (6 atoms, 800 k-points): 33 s on 4 vCPUs (AMD EPYC)."]}}